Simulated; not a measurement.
{"formula": "Mg8B5N10I", "space_group": "Imma", "property": "effective masses", "method": {"name": "r²SCAN without spin–orbit coupling or phonons, as the bare bands' conductivity masses, averaged over each edge's carriers at 300 K", "program": "The DFT code and BoltzTraP2 26.3.1", "known_error": "In our tests against HSE06 with spin–orbit coupling, r²SCAN's mean masses were 8% off for the electrons of 12 semiconductors and 13% off for the holes of nine, which were mostly too light."}, "notes": ["A carrier's mass is the harmonic mean over directions.", "The distance to the next band is the least at one k-point, among the states within 0.1 eV of the edge.", "Coordinates of k are in the reciprocal axes of the conventional cell.", "The remaining notes are on the crystal's structure and ground state.", "The gap in r²SCAN is typically 20 to 30% too narrow, by our tests."], "values": {"electron_mass_mₑ": 0.41, "electron_masses_by_direction_mₑ": {"along b": 0.38, "along c": 0.39, "along a": 0.47}, "electron_density_of_states_mass_mₑ": 0.41, "effective_density_of_conduction_states_at_300_K_per_cm3": 6.5e+18, "conduction_bottom_at": "Γ", "distance_to_the_next_conduction_band_eV": 1.48, "hole_mass_mₑ": 2.9, "hole_masses_by_direction_mₑ": {"along a": 1.1, "along c": 13, "along b": 22}, "hole_density_of_states_mass_mₑ": 5.9, "effective_density_of_valence_states_at_300_K_per_cm3": 3.6e+20, "valence_top_at": "zone-boundary point k = (0, 1, 0)", "distance_to_the_next_valence_band_eV": 0.0}, "structure": {"cell": {"a": 9.347, "b": 13.526, "c": 11.18}, "sites": [["Mg", "8f", 0.2487, 0, 0], ["Mg", "8g", 0.25, 0.0657, 0.25], ["Mg", "8g", 0.25, 0.6452, 0.25], ["Mg", "8i", 0.2039, 0.25, 0.0252], ["B", "4e", 0, 0.25, 0.8463], ["B", "8h", 0, 0.0443, 0.6481], ["B", "8h", 0, 0.1138, 0.0994], ["N", "8i", 0.1425, 0.25, 0.8492], ["N", "16j", 0.1424, 0.0432, 0.65], ["N", "16j", 0.1431, 0.1152, 0.0972], ["I", "4e", 0, 0.25, 0.4031]], "relaxed_in": "r²SCAN", "starting_structure": "a measured one from the Crystallography Open Database"}, "ground_state": {"method": "r²SCAN", "program": "dft", "energy_above_hull_meV_per_atom": 13, "magnetic_order": "none"}, "run_times": {"this_property": ["r²SCAN single point with band energies, 6 runs (48 atoms, 16 k-points): from 12 s (bands at 18 k-points) to 96 s (bands at 320 k-points) on 16 vCPUs (AMD EPYC), summing to 5.6 min.", "BoltzTraP2, band interpolation and Boltzmann transport (48 atoms, 8 bands, 322 irreducible k-points): 6 s on 4 vCPUs (AMD EPYC).", "Together these used 90 vCPU-minutes."]}}